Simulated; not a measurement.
{"formula": "V2MnIr2CuAl2", "space_group": "P-4m2", "property": "magnetic moments under pressure", "method": {"name": "r²SCAN, from cells of slightly less and more volume with the shape and atoms relaxed, at 0 K", "program": "dft", "known_error": "In our tests of r²SCAN on three strongly magnetic metals, the net moment's fall with pressure was within 12% of the measured one in two of them, but three times too small in YFe₂, and in 29 crystals whose d ln m/d ln V was 1 or more, another meta-GGA found no magnetic order in half, and typically differed by a factor of two in the rest."}, "notes": ["The values leave out spin–orbit coupling.", "The remaining notes are on the crystal's structure and ground state.", "r²SCAN can give a metal moments that are too large, or that the real one lacks, and can choose the wrong order."], "caution": "Some of these results are doubtful; see the notes after them.", "structure": {"cell": {"a": 4.236, "c": 5.968}, "sites": [["V", "2g", 0, 0.5, 0.2452], ["Mn", "1a", 0, 0, 0], ["Ir", "1b", 0.5, 0.5, 0], ["Ir", "1d", 0, 0, 0.5], ["Cu", "1c", 0.5, 0.5, 0.5], ["Al", "2g", 0, 0.5, 0.7424]], "relaxed_in": "r²SCAN", "starting_structure": "a calculated one from the Open Quantum Materials Database"}, "values": {"log_moment_slope_with_log_volume": 1.73, "hydrostatic_bulk_modulus_GPa": 191}, "ground_state": {"method": "r²SCAN", "program": "dft", "energy_above_hull_meV_per_atom": 88, "magnetic_order": "antiferromagnetic"}, "notes_on_the_results": {"notes": ["With 2% less and more volume (steps of 0.02 in ln V), and the shape and atoms relaxed, in the same magnetic order, the pressure changes by +3.94 and −3.68 GPa, which is a bulk modulus of 191 GPa. Each 1% of volume changes a by 0.30% and c by 0.39%.", "The integral of the spin density's size, which is 0.53 μB per atom, changes by −3.80% when squeezed and by +3.14% when stretched, so d ln m/d ln V is 1.73.", "Its elastic constants didn't settle whether the structure is mechanically stable, and these results are for it with its symmetry kept."]}, "run_times": {"this_property": ["r²SCAN relaxation in a fixed cell, 5 runs (16 atoms, 432 k-points, spin-polarised): from 50 s (1 step) to 98 s (4 steps) on 16 vCPUs (Intel Xeon), summing to 6.9 min."]}}